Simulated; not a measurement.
{"formula": "In6Ga2Sn", "space_group": "C2/m", "property": "plasma frequency and Fermi velocity", "method": {"name": "r²SCAN", "program": "The DFT code and BoltzTraP2 26.3.1", "known_error": "In our tests on 28 metals, its plasma frequencies missed the measured ones by 13% in the median and were mostly too high, most of all in the magnets Fe and FeSn, at 1.7 and 2.6 times the measured."}, "notes": ["BoltzTraP2 interpolated the bands from 5503 irreducible k-points. The sums over the Fermi surface are at 300 K, without spin–orbit coupling. The plasma frequency is Drude's, unscreened. All electrons are taken to have one mean free path λ, which isn't calculated. Correlations that make electrons heavier are left out.", "The remaining notes are on the crystal's structure and ground state.", "r²SCAN puts grey tin, the reference for Sn, about 0.1 eV per atom too far below white tin, the metal (against the real difference in Mehl et al., arXiv:2010.07168). So a metal's formation energy can be about 0.1 eV too high for each Sn atom, as our fit to measured intermetallics also finds, with a wide scatter. That changes its energy above the hull only where elemental Sn is a competing phase."], "caution": "The crystal's structure or ground state is in some doubt; see the notes after the results.", "values": {"plasma_frequency_eV": 7.37, "rms_fermi_velocity_1e5_m_per_s": 10.8, "resistivity_times_mean_free_path_1e-16_ohm_m2": 10.6, "lowest_plasma_frequency_eV": 5.98, "highest_plasma_frequency_eV": 8.24, "resistivity_times_mean_free_path_along_best_axis_1e-16_ohm_m2": 8.74, "resistivity_times_mean_free_path_along_worst_axis_1e-16_ohm_m2": 15.1}, "structure": {"cell": {"a": 14.012, "b": 3.422, "c": 10.704, "beta": 117.84}, "sites": [["In", "4i", 0.0275, 0, 0.7132], ["In", "4i", 0.2552, 0, 0.1237], ["In", "4i", 0.3423, 0, 0.4601], ["Ga", "4i", 0.3525, 0, 0.747], ["Sn", "2a", 0, 0, 0]], "relaxed_in": "r²SCAN", "starting_structure": "a calculated one from the Alexandria database"}, "ground_state": {"method": "r²SCAN", "program": "dft", "energy_above_hull_meV_per_atom": 92, "magnetic_order": "none"}, "notes_on_the_results": {"notes": ["The plasma frequency is 8.24 eV at 20° from [101], 7.72 along b and 5.98 at 3° from [10−1], with a root mean square of 7.37. On their own k-mesh, these sums have 0.45 states per eV and atom at the Fermi level.", "The resistivity times λ is 8.74 × 10⁻¹⁶ Ω m² at 20° from [101], 9.66 along b and 15.1 at 3° from [10−1], with a harmonic mean of 10.6.", "The remaining notes are on the crystal's structure and ground state.", "Started from a learned potential's guess instead, DFT relaxes the crystal into another form, with space group C2/m and 25.09 Å³ per atom, which is 9 meV per atom lower, and which the energy above the hull doesn't count."]}, "run_times": {"this_property": ["r²SCAN single point with band energies, 11 runs (9 atoms, 225 k-points): from 11 s (bands at 111 k-points) to 61 s (bands at 1,834 k-points) on 16 vCPUs, summing to 4.8 min.", "BoltzTraP2, band interpolation and Boltzmann transport, 4 runs (9 atoms, 8 bands): from 13 s (111 irreducible k-points) to 30 s (1,909 irreducible k-points) on 4 vCPUs (AMD EPYC), summing to 74 s.", "BoltzTraP2, band interpolation and Boltzmann transport (9 atoms, 8 bands, 5,503 irreducible k-points): 88 s on 32 vCPUs (AMD EPYC).", "Together these used 2.1 vCPU-hours."]}}